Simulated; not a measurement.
{"formula": "Ba3Mo2O9", "space_group": "R-3c", "property": "vacancy", "of": {"defect": "Mo vacancy", "charge": 0}, "method": {"name": "r²SCAN supercell, relaxed in a fixed cell", "program": "dft", "known_error": "In 25 pure metals the vacancy's energy was 0.3 eV from the measured one on average and up to 1.1 eV off, and five vacancies other than O's in compounds with a gap were 0.2 to 1.1 eV too low; no alloy or metallic compound was checked, and of magnetic compounds only two oxides, whose O vacancies were 0.3 and 0.9 eV too high."}, "notes": ["It is in a supercell of 84 atoms that repeats every 10.1 Å.", "In the compound the chemical potential of Mo is at most its element's, and wherever it is lower, the vacancy costs less by as much.", "Only the neutral defect was calculated, though in a crystal with a gap a charged one may cost less.", "The remaining notes are on the crystal's structure and ground state.", "In a wide-gap oxide of Ti, V, Nb, Ta, Mo or W, the gap in r²SCAN is typically 0 to 15% below the measured edge of absorption, by our tests."], "caution": "Some of these results are doubtful; see the notes after them.", "structure": {"cell": {"a": 10.131, "c": 13.934}, "sites": [["Ba", "18e", 0.327, 0, 0.25], ["Mo", "12c", 0, 0, 0.1441], ["O", "18e", 0.8537, 0, 0.25], ["O", "36f", 0.0004, 0.161, 0.4102]], "relaxed_in": "r²SCAN", "starting_structure": "a calculated one from the Alexandria database"}, "values": {"formation_energy_with_its_atom_put_in_its_element_eV": 11.84, "element_as": "bcc Mo (space group Im-3m)", "change_of_net_moment_muB": 0.0}, "ground_state": {"method": "r²SCAN", "program": "dft", "energy_above_hull_meV_per_atom": 8, "magnetic_order": "none"}, "notes_on_the_results": {"notes": ["With no atom moved, it would take 20.99 eV in a run without spin, and perhaps far less with spin.", "Relaxing moves the nearest atoms: 6 O by between 0.59 Å inwards and 0.24 Å outwards. That counts only the distance from the site, and the whole move is up to 1.84 Å. The distances that shorten by 0.4 Å or more, to under 3.6 Å, are 2 O–O from 2.77 to 1.35 Å, 1 Ba–O from 5.04 to 3.33 Å, 1 Mo–O from 3.64 to 2.85 Å, 1 O–O from 2.82 to 1.76 Å, 1 Mo–O from 4.05 to 3.21 Å, 1 O–O from 3.83 to 2.50 Å and 2 more, which may include new bonds.", "The crystal's gap in r²SCAN is 3.13 eV, and the vacancy leaves 2.0 electrons in it, about 1.0 eV above the valence band, and 2.0 empty states in it, about 2.7 eV above the valence band. Further filled levels lie up to about 0.3 eV above the valence band.", "A learned potential (PET-OMat) gave DFT its first guess. It also pushed the atoms around this vacancy to look for other minima, and the lowest that it reached in that way led DFT to a higher form. Eight further starting structures for DFT had a new bond or two between the vacancy's anions, or one anion moved into the empty site. One of the second kind gave the lowest form. Also relaxed: the same site from a starting structure with bonded anions, 0.18 eV higher (its largest move is O's 1.64 Å, its shortest new contact is O–O at 1.35 Å and its highest filled level lies about 0.8 eV above the valence band); the same site from a starting structure with bonded anions, 0.30 eV higher (its largest move is O's 1.74 Å, its shortest new contact is O–O at 1.37 Å and its highest filled level lies about 0.7 eV above the valence band); the same site from a starting structure with bonded anions, 0.98 eV higher (its largest move is O's 0.97 Å, its shortest new contact is O–O at 1.33 Å and its highest filled level lies about 1.3 eV above the valence band); the same site from a pushed guess, 1.18 eV higher; the same site from a starting structure with bonded anions, 1.98 eV higher; the same site from the undistorted crystal, 2.14 eV higher; the same site from a starting structure with bonded anions, 2.73 eV higher."]}, "run_times": {"this_property": ["The learned potential PET-OMat, relaxations of a supercell with a vacancy (83 atoms, 1 defect position): 78 s on 16 vCPUs (AMD EPYC).", "r²SCAN relaxation in a fixed cell, 11 runs (9 k-points): from 76 s (84 atoms, 8 steps) to 5.8 min (83 atoms, spin-polarised, 11 steps) on 16 vCPUs, summing to 27 min.", "r²SCAN relaxation in a fixed cell (83 atoms, 9 k-points, 18 steps): 5.3 min on 4 vCPUs (Intel Xeon 6975P-C).", "r²SCAN single point, 7 runs (83 atoms): from 30 s (9 k-points, spin-polarised) to 1.7 min (18 k-points) on 16 vCPUs, summing to 7.1 min.", "r²SCAN single point, 14 runs: from 7 s (28 atoms, 27 k-points) to 4.7 min (83 atoms, 9 k-points, spin-polarised) on 4 vCPUs, summing to 38 min.", "r²SCAN single point, 3 runs (83 atoms, 9 k-points, spin-polarised): 5 to 6 s each on one H100 GPU, summing to 16 s.", "Together these used 12 vCPU-hours and 16 s of an H100.", "Its runs, timed or not, include those on the perfect crystal, but not any shared ones behind its element's energy."]}}